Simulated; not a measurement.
{"formula": "TiGe2O6", "space_group": "C2/c", "property": "Seebeck coefficient against doping and temperature", "of": {"carriers": "electrons"}, "method": {"name": "Boltzmann equation at a constant relaxation time, on HSE06's bands with spin–orbit coupling, as our own script fitted them to its levels and r²SCAN's", "program": "The DFT code and BoltzTraP2 26.3.1"}, "notes": ["BoltzTraP2 interpolated the bands from 123 k-points that symmetry leaves distinct, and misses further points near the edges by about 1 meV.", "Each mass is that of one parabolic band with as many electrons and the same conductivity or Seebeck coefficient.", "The values without an axis are for grains of all orientations side by side. In so low a symmetry the axes are the conductivity's principal ones, which are found anew at each doping and temperature.", "While one sign of carrier conducts, the coefficient depends on how the relaxation time changes with energy, and not on its length. The second set of values has scattering in proportion to the density of states, which in doped crystals missed measurements by more, nearly always falling short, and sometimes had the wrong sign.", "Doping only moves the Fermi level in the static crystal's bands, which is crude at 10²¹ per cm³. Phonon drag and polarons are left out, and whether the crystal can be so doped or so heated isn't calculated.", "The remaining notes are on the crystal's structure and ground state.", "In a wide-gap oxide of Ti, V, Nb, Ta, Mo or W, the gap in r²SCAN is typically 0 to 15% below the measured edge of absorption, by our tests."], "caution": "Some of these results are doubtful; see the notes after them.", "values": {"net_doping_per_cm3": [1e+18, 1e+19, 1e+20, 1e+21], "seebeck_coefficient_microvolt_per_K": {"300 K": [-633, -436, -243, -86], "600 K": [-743, -545, -349, -167], "900 K": [-805, -607, -409, -218]}, "seebeck_coefficient_with_scattering_by_density_of_states_microvolt_per_K": {"300 K": [-567, -370, -180, -19], "600 K": [-671, -473, -276, -90], "900 K": [-735, -537, -339, -146]}, "seebeck_coefficient_by_axis_microvolt_per_K": {"best conducting": {"300 K": [-629, -431, -238, -75], "600 K": [-764, -566, -370, -193], "900 K": [-826, -628, -430, -239]}, "second": {"300 K": [-635, -437, -246, -106], "600 K": [-730, -532, -336, -154], "900 K": [-794, -596, -398, -208]}, "third": {"300 K": [-636, -439, -246, -78], "600 K": [-733, -535, -338, -149], "900 K": [-787, -589, -391, -197]}}, "conductivity_over_relaxation_time_1e18_per_ohm_m_s": {"300 K": [0.012, 0.12, 1.2, 8.0], "600 K": [0.0064, 0.064, 0.62, 5.0], "900 K": [0.0039, 0.039, 0.38, 3.3]}, "conductivity_over_relaxation_time_by_axis_1e18_per_ohm_m_s": {"best conducting": {"300 K": [0.013, 0.13, 1.2, 8.2], "600 K": [0.0069, 0.068, 0.67, 5.6], "900 K": [0.0046, 0.046, 0.45, 4.1]}, "second": {"300 K": [0.012, 0.12, 1.1, 8.0], "600 K": [0.0064, 0.064, 0.62, 4.8], "900 K": [0.0036, 0.036, 0.36, 3.1]}, "third": {"300 K": [0.012, 0.12, 1.1, 7.9], "600 K": [0.006, 0.06, 0.58, 4.5], "900 K": [0.0034, 0.034, 0.33, 2.8]}}, "fermi_level_above_the_conduction_band_bottom_eV": {"300 K": [-0.13, -0.07, 0.0, 0.09], "600 K": [-0.33, -0.22, -0.1, 0.04], "900 K": [-0.58, -0.4, -0.22, -0.03]}, "conductivity_mass_in_electron_masses": {"300 K": [2.3, 2.3, 2.4, 3.5], "600 K": [4.4, 4.4, 4.5, 5.7], "900 K": [7.3, 7.3, 7.4, 8.4]}, "seebeck_mass_in_electron_masses": {"300 K": [3.0, 3.0, 3.0, 3.0], "600 K": [3.5, 3.5, 3.5, 3.6], "900 K": [3.7, 3.7, 3.7, 3.7]}, "highest_power_factor_over_relaxation_time_1e10_W_per_m_K2_s": {"300 K": 8.2, "600 K": 14, "900 K": 16}, "doping_at_that_power_factor_per_cm3": {"300 K": 3e+20, "600 K": 9e+20, "900 K": 1e+21}, "seebeck_coefficient_at_that_power_factor_microvolt_per_K": {"300 K": -162, "600 K": -178, "900 K": -218}, "gap_of_these_bands_eV": 5.13}, "structure": {"cell": {"a": 9.968, "b": 8.89, "c": 5.554, "beta": 109.84}, "sites": [["Ti", "4e", 0, 0.1019, 0.25], ["Ge", "8f", 0.2049, 0.4139, 0.2571], ["O", "8f", 0.1075, 0.0681, 0.6252], ["O", "8f", 0.1346, 0.4768, 0.9442], ["O", "8f", 0.1418, 0.23, 0.2448]], "relaxed_in": "r²SCAN", "starting_structure": "a calculated one from the Alexandria database"}, "ground_state": {"method": "r²SCAN", "program": "dft", "energy_above_hull_meV_per_atom": 51, "magnetic_order": "none"}, "notes_on_the_results": {"notes": ["The bands are r²SCAN's, corrected by a fit to HSE06's own levels at 38 k-points. Near the edges the fit misses a point that is left out of it by about 7 meV, on average.", "The bands have a gap of 5.13 eV, against a gap of 3.81 eV in r²SCAN with spin–orbit coupling.", "Within 0.3 eV of their bottom, the conduction bands have minima at a point near k = (0, 0.63, 0) (2 valleys), at a point near k = (0.13, 0.57, −0.25) (4 valleys, 0.17 eV higher) and at the zone-boundary point k = (1, 0, −0.5) (one valley, 0.29 eV higher). Here k is in the reciprocal axes of the conventional cell. Valleys with a barrier of under 15 meV between them count as one.", "The highest power factor is sought among the dopings of 10¹⁷ to 10²¹ per cm³ that give the coefficient the carriers' own sign, and leave the Fermi level within 0.5 eV of the gap. At 900 K it is still rising at one of those limits."], "on_the_method": {"known_error": "In our only tests with gaps over 1 eV in r²SCAN, on three oxides and TiCoSb, whose gaps reach 2.2 eV, it fell short of all 14 measured coefficients, typically by a third."}}, "run_times": {"this_property": ["r²SCAN+SOC single point with band energies, 5 runs (18 atoms, 36 k-points): from 11 s (bands at 8 k-points) to 39 s (bands at 63 k-points) on 16 vCPUs (AMD EPYC), summing to 2.0 min.", "Gaussian-process model of a hybrid's correction to the bands, 3 runs: 1 to 2 s each on 4 vCPUs (AMD EPYC), summing to 5 s.", "HSE06+SOC single point with band energies, 2 runs (18 atoms, 18 k-points, light settings): 2.8 min (bands at 12 k-points) and 3.2 min (bands at 18 k-points) on 16 vCPUs (AMD EPYC).", "BoltzTraP2, band interpolation and Boltzmann transport (18 atoms, 19 bands, 123 irreducible k-points): 5 s on 4 vCPUs (AMD EPYC).", "BoltzTraP2, band interpolation and search for valleys (18 atoms, 19 bands, 123 irreducible k-points): 2 s on 4 vCPUs (AMD EPYC).", "Together these used 2.2 vCPU-hours."]}}